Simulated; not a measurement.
{"formula": "MgNiSi", "space_group": "I4/mmm", "property": "plasma frequency and Fermi velocity", "method": {"name": "r²SCAN", "program": "The DFT code and BoltzTraP2 26.3.1", "known_error": "In our tests on 28 metals, its plasma frequencies missed the measured ones by 13% in the median and were mostly too high, most of all in the magnets Fe and FeSn, at 1.7 and 2.6 times the measured."}, "notes": ["BoltzTraP2 interpolated the bands from 1391 irreducible k-points. The sums over the Fermi surface are at 300 K, without spin–orbit coupling. The plasma frequency is Drude's, unscreened. All electrons are taken to have one mean free path λ, which isn't calculated. Correlations that make electrons heavier are left out."], "caution": "The crystal's structure or ground state is in some doubt; see the notes after the results.", "values": {"plasma_frequency_eV": 5.26, "rms_fermi_velocity_1e5_m_per_s": 5.7, "resistivity_times_mean_free_path_1e-16_ohm_m2": 11.1, "lowest_plasma_frequency_eV": 3.29, "highest_plasma_frequency_eV": 6.0, "resistivity_times_mean_free_path_along_best_axis_1e-16_ohm_m2": 8.55, "resistivity_times_mean_free_path_along_worst_axis_1e-16_ohm_m2": 28.1}, "structure": {"cell": {"a": 3.897, "c": 11.813}, "sites": [["Mg", "4e", 0, 0, 0.1574], ["Ni", "4c", 0, 0.5, 0], ["Si", "4e", 0, 0, 0.391]], "relaxed_in": "r²SCAN", "starting_structure": "a calculated one from the Alexandria database"}, "ground_state": {"method": "r²SCAN", "program": "dft", "energy_above_hull_meV_per_atom": 48, "magnetic_order": "none"}, "notes_on_the_results": {"notes": ["The plasma frequency is 6.00 eV in the ab plane and 3.29 along c, with a root mean square of 5.26. On their own k-mesh, these sums have 0.49 states per eV and atom at the Fermi level.", "The resistivity times λ is 8.55 × 10⁻¹⁶ Ω m² in the ab plane and 28.1 along c, with a harmonic mean of 11.1.", "The remaining notes are on the crystal's structure and ground state.", "The crystal lies 48 meV per atom above another structure of this formula, one built by analogy with a form of MgNiGe, in space group Pnma."]}, "run_times": {"this_property": ["r²SCAN single point with band energies, 5 runs (6 atoms, 512 k-points): from 14 s (bands at 87 k-points) to 24 s (bands at 320 k-points) on 4 vCPUs (Intel Xeon), summing to 98 s.", "r²SCAN single point with band energies, 2 runs (6 atoms, 512 k-points): 4 s (bands at 525 k-points) and 6 s (bands at 1,391 k-points) on 16 vCPUs (AMD EPYC).", "BoltzTraP2, band interpolation and Boltzmann transport, 4 runs (6 atoms, 5 bands): from 12 s (87 irreducible k-points) to 20 s (1,391 irreducible k-points) on 4 vCPUs (AMD EPYC), summing to 61 s.", "Together these used 13 vCPU-minutes."]}}